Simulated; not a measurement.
{"material": "amorphous SmYO₃ on GaN", "family": "amorphous insulators on GaN and silicon carbide", "design": {"channel": "GaN", "host": "Sm", "guest": "Y", "share": 0.5, "nitrogen": 0}, "what": "one periodic stack of amorphous SmYO₃ and GaN(0001), with two interfaces", "formula": "Ga120Sm20Y20H18N120O69", "method": "Quenched from the melt with the learned potential PET-MAD, and partly relaxed in r²SCAN (our DFT code) with the channel's inner planes held. The barriers use this stack's line-up, HSE06 edges for the channel, and dielectric-dependent PBE0 edges for the vibrating glass. The channel is two mirrored halves, whose backs are capped with hydrogen and face each other across a gap.", "check_against_measurements": {"summary": "Barriers for holes were compared with 18 photoemission values from three groups, mostly of simple oxides on GaN. A change of insulator within one group's values was 0.63 eV off, against 1.03 eV for predicting no change, but among the metal oxides alone it was hardly better than predicting no change. Barriers for electrons failed the same check (1.6 eV off, no better than no change), and oxynitrides, the interface's own dipole and the other properties are unchecked.", "properties": {"barrier for holes": {"bar": "missed, with an error in a change of 0.63 eV, where 0.5 was allowed and predicting no change gives 1.03", "least_change_taken_as_resolved": "0.65 eV"}}, "failed": {"barrier for electrons": "an error in a change of 1.63 eV, against a bar of 0.50 and 1.60 for predicting no change"}}, "known_limit": "Against 12 measured cases on GaN and SiC, ten of this method's conduction edges were within about 0.8 eV, as often high as low. MgO's was about 3 eV too low, and that of an oxide of Al and Ti 1.5 eV too high. So a change in the barrier for electrons between insulators was no better than predicting none. Where our DFT code holds a lanthanide's 4f shell in the core, it uses pslibrary's PAW files with an added f projector. That projector was set by agreement with VASP, so a repeat in VASP isn't wholly independent.", "caveats": ["The learned potential treated Sm as Y. DFT has Sm with its 4f shell in the core, so the edges leave out any 4f levels.", "By our own rule, a cell is partly crystallised if its cations' strongest Bragg peak is over half a perfect crystal's. Glassy ones have 0.15 to 0.4 of it, and some lie between.", "The hybrid's gaps of these glasses can miss those of real films by about 2 eV either way. Silica's is 9.9 eV against a measured 8.9 (Afanas'ev and Stesmans, 2000), and MgO's barriers on GaN are 2.3 eV for holes and 0.1 for electrons, against a measured 1.2 and 2.8 (Supardan and colleagues, 2019)."], "quench_ps": 13.8, "partly_crystallised": false, "strongest_bragg_peak_of_the_cations": 0.282, "barriers_ev": {"electrons": 1.158, "holes": 1.119}, "r2scan_gap_at_one_k_point_ev": 2.104, "largest_force_left_ev_angstrom": 0.152, "structure_from_learned_potential": {"lattice_angstrom": [[9.567, 5.524, 0.0], [-9.567, 5.524, 0.0], [0.0, 0.0, 45.755]], "sites_fractional": [["Ga", 0.0016, 0.498, 0.6123], ["Ga", 0.1716, 0.8276, 0.6158], ["Ga", 0.9997, 0.9962, 0.6151], ["Ga", 0.1649, 0.3291, 0.6151], ["Ga", 0.3334, 0.6624, 0.6151], ["Ga", 0.3253, 0.1599, 0.6113], ["Ga", 0.5009, 0.4919, 0.6126], ["Ga", 0.6651, 0.8325, 0.6146], ["Ga", 0.5017, 0.0125, 0.6135], ["Ga", 0.6715, 0.3365, 0.6106], ["Ga", 0.8388, 0.6647, 0.6135], ["Ga", 0.835, 0.1619, 0.6125], ["N", 0.1704, 0.6633, 0.5993], ["N", 0.3303, 0.9952, 0.5988], ["N", 0.1602, 0.1632, 0.5989], ["N", 0.3347, 0.4973, 0.6003], ["N", 0.4992, 0.8365, 0.6018], ["N", 0.4981, 0.3266, 0.5982], ["N", 0.6675, 0.6655, 0.6007], ["N", 0.8324, 0.9932, 0.5997], ["N", 0.6712, 0.168, 0.5983], ["N", 0.8377, 0.5021, 0.5978], ["N", 0.0056, 0.8329, 0.6005], ["N", 0.0011, 0.3299, 0.5991], ["Ga", 0.1675, 0.6668, 0.5569], ["Ga", 0.3324, 0.9986, 0.5565], ["Ga", 0.165, 0.1663, 0.5566], ["Ga", 0.3329, 0.4995, 0.5572], ["Ga", 0.4996, 0.8337, 0.5576], ["Ga", 0.4995, 0.3324, 0.5559], ["Ga", 0.6671, 0.6669, 0.5571], ["Ga", 0.8336, 0.9988, 0.5569], ["Ga", 0.6673, 0.1664, 0.5561], ["Ga", 0.8344, 0.5009, 0.5558], ["Ga", 0.0016, 0.8339, 0.5574], ["Ga", 0.0006, 0.3329, 0.5567], ["N", 0.0, 0.5, 0.5425], ["N", 0.1667, 0.8333, 0.5425], ["N", 0.0, 0.0, 0.5425], ["N", 0.1667, 0.3333, 0.5425], ["N", 0.3333, 0.6667, 0.5425], ["N", 0.3333, 0.1667, 0.5425], ["N", 0.5, 0.5, 0.5425], ["N", 0.6667, 0.8333, 0.5425], ["N", 0.5, 0.0, 0.5425], ["N", 0.6667, 0.3333, 0.5425], ["N", 0.8333, 0.6667, 0.5425], ["N", 0.8333, 0.1667, 0.5425], ["Ga", 0.0, 0.5, 0.4997], ["Ga", 0.1667, 0.8333, 0.4997], ["Ga", 0.0, 0.0, 0.4997], ["Ga", 0.1667, 0.3333, 0.4997], ["Ga", 0.3333, 0.6667, 0.4997], ["Ga", 0.3333, 0.1667, 0.4997], ["Ga", 0.5, 0.5, 0.4997], ["Ga", 0.6667, 0.8333, 0.4997], ["Ga", 0.5, 0.0, 0.4997], ["Ga", 0.6667, 0.3333, 0.4997], ["Ga", 0.8333, 0.6667, 0.4997], ["Ga", 0.8333, 0.1667, 0.4997], ["N", 0.1667, 0.6667, 0.4857], ["N", 0.3333, 1.0, 0.4857], ["N", 0.1667, 0.1667, 0.4857], ["N", 0.3333, 0.5, 0.4857], ["N", 0.5, 0.8333, 0.4857], ["N", 0.5, 0.3333, 0.4857], ["N", 0.6667, 0.6667, 0.4857], ["N", 0.8333, 1.0, 0.4857], ["N", 0.6667, 0.1667, 0.4857], ["N", 0.8333, 0.5, 0.4857], ["N", 0.0, 0.8333, 0.4857], ["N", 1.0, 0.3333, 0.4857], ["Ga", 0.1667, 0.6667, 0.4429], ["Ga", 0.3333, 1.0, 0.4429], ["Ga", 0.1667, 0.1667, 0.4429], ["Ga", 0.3333, 0.5, 0.4429], ["Ga", 0.5, 0.8333, 0.4429], ["Ga", 0.5, 0.3333, 0.4429], ["Ga", 0.6667, 0.6667, 0.4429], ["Ga", 0.8333, 1.0, 0.4429], ["Ga", 0.6667, 0.1667, 0.4429], ["Ga", 0.8333, 0.5, 0.4429], ["Ga", 0.0, 0.8333, 0.4429], ["Ga", 1.0, 0.3333, 0.4429], ["N", 0.0, 0.5, 0.4289], ["N", 0.1667, 0.8333, 0.4289], ["N", 0.0, 0.0, 0.4289], ["N", 0.1667, 0.3333, 0.4289], ["N", 0.3333, 0.6667, 0.4289], ["N", 0.3333, 0.1667, 0.4289], ["N", 0.5, 0.5, 0.4289], ["N", 0.6667, 0.8333, 0.4289], ["N", 0.5, 0.0, 0.4289], ["N", 0.6667, 0.3333, 0.4289], ["N", 0.8333, 0.6667, 0.4289], ["N", 0.8333, 0.1667, 0.4289], ["Ga", 0.0, 0.5, 0.3862], ["Ga", 0.1667, 0.8333, 0.3862], ["Ga", 0.0, 0.0, 0.3862], ["Ga", 0.1667, 0.3333, 0.3862], ["Ga", 0.3333, 0.6667, 0.3862], ["Ga", 0.3333, 0.1667, 0.3862], ["Ga", 0.5, 0.5, 0.3862], ["Ga", 0.6667, 0.8333, 0.3862], ["Ga", 0.5, 0.0, 0.3862], ["Ga", 0.6667, 0.3333, 0.3862], ["Ga", 0.8333, 0.6667, 0.3862], ["Ga", 0.8333, 0.1667, 0.3862], ["N", 0.1667, 0.6667, 0.3722], ["N", 0.3333, 1.0, 0.3722], ["N", 0.1667, 0.1667, 0.3722], ["N", 0.3333, 0.5, 0.3722], ["N", 0.5, 0.8333, 0.3722], ["N", 0.5, 0.3333, 0.3722], ["N", 0.6667, 0.6667, 0.3722], ["N", 0.8333, 1.0, 0.3722], ["N", 0.6667, 0.1667, 0.3722], ["N", 0.8333, 0.5, 0.3722], ["N", 0.0, 0.8333, 0.3722], ["N", 1.0, 0.3333, 0.3722], ["H", 0.3333, 1.0, 0.3499], ["H", 0.1667, 0.1667, 0.3499], ["H", 0.3333, 0.5, 0.3499], ["H", 0.5, 0.8333, 0.3499], ["H", 0.6667, 0.6667, 0.3499], ["H", 0.6667, 0.1667, 0.3499], ["H", 0.8333, 0.5, 0.3499], ["H", 0.0, 0.8333, 0.3499], ["H", 1.0, 0.3333, 0.3499], ["Ga", 0.0019, 0.4933, 0.0003], ["Ga", 0.1553, 0.8184, 0.0019], ["Ga", 0.0063, 0.9985, 0.0012], ["Ga", 0.1694, 0.3388, 0.9972], ["Ga", 0.3384, 0.6756, 0.9997], ["Ga", 0.3338, 0.1647, 0.0084], ["Ga", 0.492, 0.4862, 0.9987], ["Ga", 0.6604, 0.8299, 0.9988], ["Ga", 0.4945, 0.0097, 0.0001], ["Ga", 0.6791, 0.3367, 0.9982], ["Ga", 0.8249, 0.6689, 0.001], ["Ga", 0.8329, 0.1569, 0.9992], ["N", 0.1665, 0.6592, 0.0152], ["N", 0.3218, 0.9915, 0.0155], ["N", 0.1696, 0.1727, 0.0141], ["N", 0.3351, 0.5036, 0.0131], ["N", 0.5026, 0.844, 0.0137], ["N", 0.5062, 0.3282, 0.0144], ["N", 0.654, 0.6599, 0.0138], ["N", 0.8334, 0.9912, 0.0137], ["N", 0.6699, 0.1673, 0.0134], ["N", 0.8381, 0.505, 0.0135], ["N", 0.995, 0.829, 0.0156], ["N", 0.9985, 0.3255, 0.0136], ["Ga", 0.1668, 0.665, 0.0572], ["Ga", 0.3322, 0.9971, 0.0582], ["Ga", 0.1651, 0.1681, 0.0575], ["Ga", 0.3336, 0.5007, 0.0559], ["Ga", 0.5007, 0.8346, 0.0564], ["Ga", 0.5034, 0.3353, 0.0575], ["Ga", 0.6648, 0.6662, 0.0564], ["Ga", 0.8326, 0.9985, 0.0564], ["Ga", 0.6677, 0.1672, 0.0562], ["Ga", 0.8346, 0.501, 0.0564], ["Ga", 0.9991, 0.8326, 0.0575], ["Ga", 0.9999, 0.3321, 0.0562], ["N", 0.0, 0.5, 0.0708], ["N", 0.1667, 0.8333, 0.0708], ["N", 0.0, 0.0, 0.0708], ["N", 0.1667, 0.3333, 0.0708], ["N", 0.3333, 0.6667, 0.0708], ["N", 0.3333, 0.1667, 0.0708], ["N", 0.5, 0.5, 0.0708], ["N", 0.6667, 0.8333, 0.0708], ["N", 0.5, 0.0, 0.0708], ["N", 0.6667, 0.3333, 0.0708], ["N", 0.8333, 0.6667, 0.0708], ["N", 0.8333, 0.1667, 0.0708], ["Ga", 0.0, 0.5, 0.1135], ["Ga", 0.1667, 0.8333, 0.1135], ["Ga", 0.0, 0.0, 0.1135], ["Ga", 0.1667, 0.3333, 0.1135], ["Ga", 0.3333, 0.6667, 0.1135], ["Ga", 0.3333, 0.1667, 0.1135], ["Ga", 0.5, 0.5, 0.1135], ["Ga", 0.6667, 0.8333, 0.1135], ["Ga", 0.5, 0.0, 0.1135], ["Ga", 0.6667, 0.3333, 0.1135], ["Ga", 0.8333, 0.6667, 0.1135], ["Ga", 0.8333, 0.1667, 0.1135], ["N", 0.1667, 0.6667, 0.1275], ["N", 0.3333, 1.0, 0.1275], ["N", 0.1667, 0.1667, 0.1275], ["N", 0.3333, 0.5, 0.1275], ["N", 0.5, 0.8333, 0.1275], ["N", 0.5, 0.3333, 0.1275], ["N", 0.6667, 0.6667, 0.1275], ["N", 0.8333, 1.0, 0.1275], ["N", 0.6667, 0.1667, 0.1275], ["N", 0.8333, 0.5, 0.1275], ["N", 0.0, 0.8333, 0.1275], ["N", 1.0, 0.3333, 0.1275], ["Ga", 0.1667, 0.6667, 0.1703], ["Ga", 0.3333, 1.0, 0.1703], ["Ga", 0.1667, 0.1667, 0.1703], ["Ga", 0.3333, 0.5, 0.1703], ["Ga", 0.5, 0.8333, 0.1703], ["Ga", 0.5, 0.3333, 0.1703], ["Ga", 0.6667, 0.6667, 0.1703], ["Ga", 0.8333, 1.0, 0.1703], ["Ga", 0.6667, 0.1667, 0.1703], ["Ga", 0.8333, 0.5, 0.1703], ["Ga", 0.0, 0.8333, 0.1703], ["Ga", 1.0, 0.3333, 0.1703], ["N", 0.0, 0.5, 0.1843], ["N", 0.1667, 0.8333, 0.1843], ["N", 0.0, 0.0, 0.1843], ["N", 0.1667, 0.3333, 0.1843], ["N", 0.3333, 0.6667, 0.1843], ["N", 0.3333, 0.1667, 0.1843], ["N", 0.5, 0.5, 0.1843], ["N", 0.6667, 0.8333, 0.1843], ["N", 0.5, 0.0, 0.1843], ["N", 0.6667, 0.3333, 0.1843], ["N", 0.8333, 0.6667, 0.1843], ["N", 0.8333, 0.1667, 0.1843], ["Ga", 0.0, 0.5, 0.2271], ["Ga", 0.1667, 0.8333, 0.2271], ["Ga", 0.0, 0.0, 0.2271], ["Ga", 0.1667, 0.3333, 0.2271], ["Ga", 0.3333, 0.6667, 0.2271], ["Ga", 0.3333, 0.1667, 0.2271], ["Ga", 0.5, 0.5, 0.2271], ["Ga", 0.6667, 0.8333, 0.2271], ["Ga", 0.5, 0.0, 0.2271], ["Ga", 0.6667, 0.3333, 0.2271], ["Ga", 0.8333, 0.6667, 0.2271], ["Ga", 0.8333, 0.1667, 0.2271], ["N", 0.1667, 0.6667, 0.241], ["N", 0.3333, 1.0, 0.241], ["N", 0.1667, 0.1667, 0.241], ["N", 0.3333, 0.5, 0.241], ["N", 0.5, 0.8333, 0.241], ["N", 0.5, 0.3333, 0.241], ["N", 0.6667, 0.6667, 0.241], ["N", 0.8333, 1.0, 0.241], ["N", 0.6667, 0.1667, 0.241], ["N", 0.8333, 0.5, 0.241], ["N", 0.0, 0.8333, 0.241], ["N", 1.0, 0.3333, 0.241], ["H", 0.3333, 1.0, 0.2633], ["H", 0.1667, 0.1667, 0.2633], ["H", 0.3333, 0.5, 0.2633], ["H", 0.5, 0.8333, 0.2633], ["H", 0.6667, 0.6667, 0.2633], ["H", 0.6667, 0.1667, 0.2633], ["H", 0.8333, 0.5, 0.2633], ["H", 0.0, 0.8333, 0.2633], ["H", 1.0, 0.3333, 0.2633], ["Sm", 0.8298, 0.0055, 0.6863], ["O", 0.3066, 0.3865, 0.8612], ["O", 0.3536, 0.7261, 0.9608], ["O", 0.0195, 0.2843, 0.8404], ["O", 0.8852, 0.4889, 0.9004], ["O", 0.1224, 0.7812, 0.963], ["O", 0.1767, 0.9909, 0.7093], ["Y", 0.4093, 0.104, 0.8021], ["Y", 0.1439, 0.6105, 0.6863], ["Sm", 0.6753, 0.6578, 0.6758], ["Sm", 0.6001, 0.6179, 0.9324], ["O", 0.558, 0.7344, 0.8381], ["Y", 0.4821, 0.8777, 0.6759], ["O", 0.3664, 0.9757, 0.9059], ["O", 0.9667, 0.4158, 0.7102], ["O", 0.0434, 0.7993, 0.9071], ["O", 0.6841, 0.3527, 0.6504], ["Y", 0.2384, 0.8923, 0.7406], ["O", 0.8501, 0.2917, 0.7613], ["Sm", 0.1942, 0.9659, 0.935], ["Y", 0.0195, 0.9826, 0.8013], ["O", 0.341, 0.8001, 0.7133], ["O", 0.3427, 0.657, 0.6568], ["O", 0.2495, 0.4765, 0.7711], ["Sm", 0.4897, 0.35, 0.7447], ["O", 0.0783, 0.3627, 0.902], ["O", 0.0071, 0.479, 0.9595], ["Sm", 0.8397, 0.22, 0.8083], ["O", 0.6521, 0.8279, 0.657], ["O", 0.1909, 0.3689, 0.958], ["O", 0.2091, 0.6585, 0.8901], ["O", 0.872, 0.0702, 0.8998], ["O", 0.3058, 0.1495, 0.6508], ["O", 0.4614, 0.057, 0.9623], ["O", 0.232, 0.5043, 0.7137], ["O", 0.5048, 0.0533, 0.6536], ["O", 0.0414, 0.6964, 0.7174], ["Y", 0.9341, 0.6147, 0.9412], ["Y", 0.023, 0.4674, 0.8609], ["Sm", 0.8578, 0.6499, 0.8768], ["O", 0.6574, 0.1575, 0.9095], ["O", 0.0454, 0.0041, 0.9621], ["Y", 0.8288, 0.3158, 0.6742], ["O", 0.764, 0.7585, 0.902], ["Sm", 0.5379, 0.8693, 0.805], ["O", 0.8273, 0.8118, 0.7074], ["O", 0.9991, 0.5986, 0.779], ["O", 0.1912, 0.9392, 0.7919], ["O", 0.3985, 0.5757, 0.9137], ["Sm", 0.4952, 0.3761, 0.8519], ["Y", 0.1653, 0.1532, 0.6843], ["O", 0.0037, 0.154, 0.7128], ["Y", 0.8595, 0.9475, 0.9369], ["Sm", 0.5509, 0.2487, 0.9305], ["O", 0.5125, 0.4743, 0.6532], ["Sm", 0.6391, 0.1367, 0.7433], ["O", 0.3704, 0.8817, 0.838], ["O", 0.4323, 0.1281, 0.7526], ["O", 0.6984, 0.5124, 0.7632], ["O", 0.8312, 0.1215, 0.9598], ["Y", 0.7262, 0.7264, 0.75], ["O", 0.347, 0.803, 0.7746], ["O", 0.4753, 0.1749, 0.8484], ["Sm", 0.8238, 0.572, 0.8064], ["O", 0.0243, 0.6898, 0.8442], ["Y", 0.5042, 0.9084, 0.9335], ["O", 0.7975, 0.6777, 0.9609], ["Y", 0.8736, 0.2726, 0.9258], ["O", 0.6056, 0.0895, 0.791], ["O", 0.6552, 0.0171, 0.7072], ["O", 0.0347, 0.1856, 0.7869], ["Y", 0.3825, 0.6393, 0.8671], ["O", 0.9921, 0.9876, 0.6564], ["Sm", 0.385, 0.6621, 0.7447], ["O", 0.5915, 0.7911, 0.767], ["O", 0.6536, 0.317, 0.7156], ["O", 0.8321, 0.1473, 0.6526], ["O", 0.6458, 0.8238, 0.9573], ["O", 0.475, 0.4278, 0.9599], ["Y", 0.0218, 0.8219, 0.6814], ["O", 0.5487, 0.8608, 0.8906], ["Sm", 0.4956, 0.2423, 0.6738], ["Y", 0.2192, 0.3703, 0.8113], ["O", 0.9698, 0.9753, 0.8477], ["O", 0.1993, 0.1351, 0.9076], ["O", 0.8433, 0.3958, 0.8293], ["O", 0.8467, 0.6683, 0.6538], ["O", 0.3704, 0.305, 0.7048], ["Sm", 0.1797, 0.7154, 0.8055], ["O", 0.537, 0.5937, 0.7183], ["O", 0.1757, 0.7989, 0.6557], ["O", 0.7075, 0.0342, 0.8386], ["O", 0.6987, 0.56, 0.8447], ["O", 0.7228, 0.3607, 0.9586], ["Y", 0.7404, 0.8842, 0.864], ["O", 0.8581, 0.7844, 0.7892], ["O", 0.1759, 0.3266, 0.6553], ["O", 0.9978, 0.4857, 0.652], ["Sm", 0.8783, 0.4986, 0.74], ["Y", 0.2027, 0.5576, 0.9331], ["Sm", 0.2096, 0.8374, 0.873], ["O", 0.2153, 0.5657, 0.8319], ["Sm", 0.3068, 0.3495, 0.9206], ["O", 0.5292, 0.4031, 0.9034], ["Y", 0.0595, 0.3242, 0.7423], ["Sm", 0.5563, 0.0514, 0.8676], ["O", 0.395, 0.3033, 0.8025], ["Y", 0.0654, 0.1736, 0.8741], ["Sm", 0.3493, 0.4773, 0.68]]}, "structure_after_r2scan": {"lattice_angstrom": [[9.567, 5.524, 0.0], [-9.567, 5.524, 0.0], [0.0, 0.0, 45.755]], "sites_fractional": [["Ga", 0.9988, 0.498, 0.6125], ["Ga", 0.1687, 0.8296, 0.615], ["Ga", 0.9981, 0.9997, 0.6144], ["Ga", 0.1629, 0.3317, 0.6141], ["Ga", 0.33, 0.6655, 0.614], ["Ga", 0.3229, 0.1609, 0.6118], ["Ga", 0.4973, 0.4908, 0.6123], ["Ga", 0.662, 0.8349, 0.6135], ["Ga", 0.4987, 0.0134, 0.6113], ["Ga", 0.669, 0.3366, 0.6114], ["Ga", 0.8388, 0.6668, 0.6126], ["Ga", 0.8344, 0.1651, 0.6109], ["N", 0.1663, 0.6645, 0.599], ["N", 0.3263, 0.9968, 0.5981], ["N", 0.1593, 0.1658, 0.5986], ["N", 0.3338, 0.5003, 0.6], ["N", 0.4965, 0.8378, 0.6005], ["N", 0.4963, 0.3264, 0.5983], ["N", 0.6654, 0.6661, 0.6009], ["N", 0.8304, 0.9946, 0.599], ["N", 0.6699, 0.1706, 0.5977], ["N", 0.8347, 0.5018, 0.5979], ["N", 0.0039, 0.8359, 0.6], ["N", 0.0006, 0.333, 0.5982], ["Ga", 0.1667, 0.6668, 0.5568], ["Ga", 0.3315, 0.999, 0.5562], ["Ga", 0.1651, 0.1666, 0.5565], ["Ga", 0.3328, 0.4999, 0.557], ["Ga", 0.4992, 0.8338, 0.5571], ["Ga", 0.4994, 0.332, 0.5561], ["Ga", 0.6668, 0.6668, 0.5572], ["Ga", 0.8336, 0.999, 0.5565], ["Ga", 0.6673, 0.1674, 0.5558], ["Ga", 0.834, 0.5004, 0.556], ["Ga", 0.0016, 0.8345, 0.5572], ["Ga", 0.0008, 0.3338, 0.5563], ["N", 0.0, 0.5, 0.5425], ["N", 0.1667, 0.8333, 0.5425], ["N", 0.0, 0.0, 0.5425], ["N", 0.1667, 0.3333, 0.5425], ["N", 0.3333, 0.6667, 0.5425], ["N", 0.3333, 0.1667, 0.5425], ["N", 0.5, 0.5, 0.5425], ["N", 0.6667, 0.8333, 0.5425], ["N", 0.5, 0.0, 0.5425], ["N", 0.6667, 0.3333, 0.5425], ["N", 0.8333, 0.6667, 0.5425], ["N", 0.8333, 0.1667, 0.5425], ["Ga", 0.0, 0.5, 0.4997], ["Ga", 0.1667, 0.8333, 0.4997], ["Ga", 0.0, 0.0, 0.4997], ["Ga", 0.1667, 0.3333, 0.4997], ["Ga", 0.3333, 0.6667, 0.4997], ["Ga", 0.3333, 0.1667, 0.4997], ["Ga", 0.5, 0.5, 0.4997], ["Ga", 0.6667, 0.8333, 0.4997], ["Ga", 0.5, 0.0, 0.4997], ["Ga", 0.6667, 0.3333, 0.4997], ["Ga", 0.8333, 0.6667, 0.4997], ["Ga", 0.8333, 0.1667, 0.4997], ["N", 0.1667, 0.6667, 0.4857], ["N", 0.3333, 1.0, 0.4857], ["N", 0.1667, 0.1667, 0.4857], ["N", 0.3333, 0.5, 0.4857], ["N", 0.5, 0.8333, 0.4857], ["N", 0.5, 0.3333, 0.4857], ["N", 0.6667, 0.6667, 0.4857], ["N", 0.8333, 1.0, 0.4857], ["N", 0.6667, 0.1667, 0.4857], ["N", 0.8333, 0.5, 0.4857], ["N", 0.0, 0.8333, 0.4857], ["N", 1.0, 0.3333, 0.4857], ["Ga", 0.1667, 0.6667, 0.4429], ["Ga", 0.3333, 1.0, 0.4429], ["Ga", 0.1667, 0.1667, 0.4429], ["Ga", 0.3333, 0.5, 0.4429], ["Ga", 0.5, 0.8333, 0.4429], ["Ga", 0.5, 0.3333, 0.4429], ["Ga", 0.6667, 0.6667, 0.4429], ["Ga", 0.8333, 1.0, 0.4429], ["Ga", 0.6667, 0.1667, 0.4429], ["Ga", 0.8333, 0.5, 0.4429], ["Ga", 0.0, 0.8333, 0.4429], ["Ga", 1.0, 0.3333, 0.4429], ["N", 0.0, 0.5, 0.4289], ["N", 0.1667, 0.8333, 0.4289], ["N", 0.0, 0.0, 0.4289], ["N", 0.1667, 0.3333, 0.4289], ["N", 0.3333, 0.6667, 0.4289], ["N", 0.3333, 0.1667, 0.4289], ["N", 0.5, 0.5, 0.4289], ["N", 0.6667, 0.8333, 0.4289], ["N", 0.5, 0.0, 0.4289], ["N", 0.6667, 0.3333, 0.4289], ["N", 0.8333, 0.6667, 0.4289], ["N", 0.8333, 0.1667, 0.4289], ["Ga", 0.0, 0.5, 0.3862], ["Ga", 0.1667, 0.8333, 0.3862], ["Ga", 0.0, 0.0, 0.3862], ["Ga", 0.1667, 0.3333, 0.3862], ["Ga", 0.3333, 0.6667, 0.3862], ["Ga", 0.3333, 0.1667, 0.3862], ["Ga", 0.5, 0.5, 0.3862], ["Ga", 0.6667, 0.8333, 0.3862], ["Ga", 0.5, 0.0, 0.3862], ["Ga", 0.6667, 0.3333, 0.3862], ["Ga", 0.8333, 0.6667, 0.3862], ["Ga", 0.8333, 0.1667, 0.3862], ["N", 0.1667, 0.6667, 0.3722], ["N", 0.3333, 1.0, 0.3722], ["N", 0.1667, 0.1667, 0.3722], ["N", 0.3333, 0.5, 0.3722], ["N", 0.5, 0.8333, 0.3722], ["N", 0.5, 0.3333, 0.3722], ["N", 0.6667, 0.6667, 0.3722], ["N", 0.8333, 1.0, 0.3722], ["N", 0.6667, 0.1667, 0.3722], ["N", 0.8333, 0.5, 0.3722], ["N", 0.0, 0.8333, 0.3722], ["N", 1.0, 0.3333, 0.3722], ["H", 0.3333, 1.0, 0.3499], ["H", 0.1667, 0.1667, 0.3499], ["H", 0.3333, 0.5, 0.3499], ["H", 0.5, 0.8333, 0.3499], ["H", 0.6667, 0.6667, 0.3499], ["H", 0.6667, 0.1667, 0.3499], ["H", 0.8333, 0.5, 0.3499], ["H", 0.0, 0.8333, 0.3499], ["H", 1.0, 0.3333, 0.3499], ["Ga", 0.0048, 0.4974, 0.0002], ["Ga", 0.158, 0.8197, 0.0026], ["Ga", 0.0102, 0.0037, 0.0014], ["Ga", 0.17, 0.3429, 0.9975], ["Ga", 0.3453, 0.6805, 0.9991], ["Ga", 0.3352, 0.1675, 0.0083], ["Ga", 0.4928, 0.4869, 0.998], ["Ga", 0.6665, 0.8356, 0.9981], ["Ga", 0.4965, 0.0131, 0.0007], ["Ga", 0.6826, 0.3408, 0.9995], ["Ga", 0.8272, 0.673, 0.0006], ["Ga", 0.8323, 0.1581, 0.9992], ["N", 0.1719, 0.6615, 0.0152], ["N", 0.3234, 0.9943, 0.0156], ["N", 0.1727, 0.1777, 0.0146], ["N", 0.3383, 0.5066, 0.0129], ["N", 0.508, 0.8487, 0.0137], ["N", 0.508, 0.3316, 0.0143], ["N", 0.6552, 0.6622, 0.0131], ["N", 0.8372, 0.9948, 0.0139], ["N", 0.6711, 0.1702, 0.0141], ["N", 0.842, 0.5108, 0.0139], ["N", 0.9983, 0.8324, 0.0154], ["N", 0.9981, 0.3277, 0.0136], ["Ga", 0.1674, 0.6648, 0.0571], ["Ga", 0.3322, 0.9975, 0.0583], ["Ga", 0.1654, 0.1687, 0.0575], ["Ga", 0.334, 0.5012, 0.0557], ["Ga", 0.5014, 0.8351, 0.0563], ["Ga", 0.5036, 0.3359, 0.0574], ["Ga", 0.6645, 0.6664, 0.056], ["Ga", 0.8329, 0.9989, 0.0564], ["Ga", 0.668, 0.1674, 0.0565], ["Ga", 0.8354, 0.5022, 0.0565], ["Ga", 0.9992, 0.8329, 0.0573], ["Ga", 0.9997, 0.3323, 0.0561], ["N", 0.0, 0.5, 0.0708], ["N", 0.1667, 0.8333, 0.0708], ["N", 0.0, 0.0, 0.0708], ["N", 0.1667, 0.3333, 0.0708], ["N", 0.3333, 0.6667, 0.0708], ["N", 0.3333, 0.1667, 0.0708], ["N", 0.5, 0.5, 0.0708], ["N", 0.6667, 0.8333, 0.0708], ["N", 0.5, 0.0, 0.0708], ["N", 0.6667, 0.3333, 0.0708], ["N", 0.8333, 0.6667, 0.0708], ["N", 0.8333, 0.1667, 0.0708], ["Ga", 0.0, 0.5, 0.1135], ["Ga", 0.1667, 0.8333, 0.1135], ["Ga", 0.0, 0.0, 0.1135], ["Ga", 0.1667, 0.3333, 0.1135], ["Ga", 0.3333, 0.6667, 0.1135], ["Ga", 0.3333, 0.1667, 0.1135], ["Ga", 0.5, 0.5, 0.1135], ["Ga", 0.6667, 0.8333, 0.1135], ["Ga", 0.5, 0.0, 0.1135], ["Ga", 0.6667, 0.3333, 0.1135], ["Ga", 0.8333, 0.6667, 0.1135], ["Ga", 0.8333, 0.1667, 0.1135], ["N", 0.1667, 0.6667, 0.1275], ["N", 0.3333, 1.0, 0.1275], ["N", 0.1667, 0.1667, 0.1275], ["N", 0.3333, 0.5, 0.1275], ["N", 0.5, 0.8333, 0.1275], ["N", 0.5, 0.3333, 0.1275], ["N", 0.6667, 0.6667, 0.1275], ["N", 0.8333, 1.0, 0.1275], ["N", 0.6667, 0.1667, 0.1275], ["N", 0.8333, 0.5, 0.1275], ["N", 0.0, 0.8333, 0.1275], ["N", 1.0, 0.3333, 0.1275], ["Ga", 0.1667, 0.6667, 0.1703], ["Ga", 0.3333, 1.0, 0.1703], ["Ga", 0.1667, 0.1667, 0.1703], ["Ga", 0.3333, 0.5, 0.1703], ["Ga", 0.5, 0.8333, 0.1703], ["Ga", 0.5, 0.3333, 0.1703], ["Ga", 0.6667, 0.6667, 0.1703], ["Ga", 0.8333, 1.0, 0.1703], ["Ga", 0.6667, 0.1667, 0.1703], ["Ga", 0.8333, 0.5, 0.1703], ["Ga", 0.0, 0.8333, 0.1703], ["Ga", 1.0, 0.3333, 0.1703], ["N", 0.0, 0.5, 0.1843], ["N", 0.1667, 0.8333, 0.1843], ["N", 0.0, 0.0, 0.1843], ["N", 0.1667, 0.3333, 0.1843], ["N", 0.3333, 0.6667, 0.1843], ["N", 0.3333, 0.1667, 0.1843], ["N", 0.5, 0.5, 0.1843], ["N", 0.6667, 0.8333, 0.1843], ["N", 0.5, 0.0, 0.1843], ["N", 0.6667, 0.3333, 0.1843], ["N", 0.8333, 0.6667, 0.1843], ["N", 0.8333, 0.1667, 0.1843], ["Ga", 0.0, 0.5, 0.2271], ["Ga", 0.1667, 0.8333, 0.2271], ["Ga", 0.0, 0.0, 0.2271], ["Ga", 0.1667, 0.3333, 0.2271], ["Ga", 0.3333, 0.6667, 0.2271], ["Ga", 0.3333, 0.1667, 0.2271], ["Ga", 0.5, 0.5, 0.2271], ["Ga", 0.6667, 0.8333, 0.2271], ["Ga", 0.5, 0.0, 0.2271], ["Ga", 0.6667, 0.3333, 0.2271], ["Ga", 0.8333, 0.6667, 0.2271], ["Ga", 0.8333, 0.1667, 0.2271], ["N", 0.1667, 0.6667, 0.241], ["N", 0.3333, 1.0, 0.241], ["N", 0.1667, 0.1667, 0.241], ["N", 0.3333, 0.5, 0.241], ["N", 0.5, 0.8333, 0.241], ["N", 0.5, 0.3333, 0.241], ["N", 0.6667, 0.6667, 0.241], ["N", 0.8333, 1.0, 0.241], ["N", 0.6667, 0.1667, 0.241], ["N", 0.8333, 0.5, 0.241], ["N", 0.0, 0.8333, 0.241], ["N", 1.0, 0.3333, 0.241], ["H", 0.3333, 1.0, 0.2633], ["H", 0.1667, 0.1667, 0.2633], ["H", 0.3333, 0.5, 0.2633], ["H", 0.5, 0.8333, 0.2633], ["H", 0.6667, 0.6667, 0.2633], ["H", 0.6667, 0.1667, 0.2633], ["H", 0.8333, 0.5, 0.2633], ["H", 0.0, 0.8333, 0.2633], ["H", 1.0, 0.3333, 0.2633], ["Sm", 0.8218, 0.0128, 0.6858], ["O", 0.2825, 0.357, 0.8595], ["O", 0.3794, 0.7332, 0.9601], ["O", 0.0159, 0.2931, 0.84], ["O", 0.8907, 0.4789, 0.9053], ["O", 0.1365, 0.7798, 0.9635], ["O", 0.1725, 0.0062, 0.7082], ["Y", 0.3786, 0.0821, 0.8013], ["Y", 0.1289, 0.6179, 0.686], ["Sm", 0.6727, 0.6588, 0.6738], ["Sm", 0.5903, 0.6293, 0.9314], ["O", 0.5594, 0.7428, 0.8378], ["Y", 0.4714, 0.8853, 0.6742], ["O", 0.3819, 0.9843, 0.9055], ["O", 0.9562, 0.4291, 0.7101], ["O", 0.0398, 0.8151, 0.9105], ["O", 0.68, 0.3513, 0.6514], ["Y", 0.2208, 0.9032, 0.7408], ["O", 0.8333, 0.2901, 0.7608], ["Sm", 0.2192, 0.9772, 0.9377], ["Y", 0.0221, 0.0215, 0.7987], ["O", 0.3338, 0.8215, 0.7122], ["O", 0.3323, 0.6679, 0.6554], ["O", 0.2266, 0.5305, 0.7769], ["Sm", 0.4748, 0.3522, 0.749], ["O", 0.0839, 0.3657, 0.9028], ["O", 0.0133, 0.4886, 0.9599], ["Sm", 0.8281, 0.2522, 0.8113], ["O", 0.6428, 0.83, 0.6553], ["O", 0.1851, 0.3765, 0.9585], ["O", 0.1974, 0.6768, 0.8918], ["O", 0.8753, 0.0623, 0.8998], ["O", 0.2957, 0.1526, 0.651], ["O", 0.4656, 0.0637, 0.963], ["O", 0.2206, 0.5178, 0.7152], ["O", 0.4921, 0.0529, 0.6504], ["O", 0.0339, 0.7087, 0.7178], ["Y", 0.9437, 0.6302, 0.9411], ["Y", 0.0267, 0.4732, 0.8663], ["Sm", 0.8128, 0.5932, 0.8765], ["O", 0.6678, 0.1682, 0.9112], ["O", 0.0585, 0.018, 0.9629], ["Y", 0.8218, 0.3096, 0.6752], ["O", 0.7616, 0.7529, 0.8996], ["Sm", 0.5482, 0.8883, 0.8054], ["O", 0.8284, 0.82, 0.7062], ["O", 0.965, 0.5783, 0.7829], ["O", 0.156, 0.9315, 0.7897], ["O", 0.3885, 0.5793, 0.9094], ["Sm", 0.4764, 0.3621, 0.8491], ["Y", 0.1592, 0.1684, 0.6842], ["O", 0.9978, 0.1759, 0.712], ["Y", 0.8778, 0.9349, 0.9346], ["Sm", 0.558, 0.2688, 0.9312], ["O", 0.5029, 0.4674, 0.6527], ["Sm", 0.6191, 0.1189, 0.7452], ["O", 0.3676, 0.8673, 0.8398], ["O", 0.4123, 0.1211, 0.7527], ["O", 0.6875, 0.5552, 0.7629], ["O", 0.8153, 0.1176, 0.96], ["Y", 0.7136, 0.7601, 0.7465], ["O", 0.3466, 0.8428, 0.7757], ["O", 0.4108, 0.1356, 0.849], ["Sm", 0.833, 0.6506, 0.8049], ["O", 0.0105, 0.6905, 0.8448], ["Y", 0.5471, 0.947, 0.9345], ["O", 0.8072, 0.6921, 0.9606], ["Y", 0.8844, 0.2856, 0.929], ["O", 0.591, 0.1135, 0.7968], ["O", 0.6524, 0.0596, 0.6999], ["O", 0.0544, 0.2234, 0.7837], ["Y", 0.386, 0.6889, 0.8678], ["O", 0.9886, 0.9959, 0.6555], ["Sm", 0.3773, 0.6913, 0.744], ["O", 0.6067, 0.8741, 0.7579], ["O", 0.6377, 0.3243, 0.7201], ["O", 0.8367, 0.156, 0.6503], ["O", 0.664, 0.8371, 0.9568], ["O", 0.4726, 0.4259, 0.9585], ["Y", 0.0223, 0.8365, 0.6805], ["O", 0.5637, 0.8792, 0.8909], ["Sm", 0.4863, 0.2382, 0.6764], ["Y", 0.2139, 0.389, 0.8128], ["O", 0.9766, 0.9848, 0.8448], ["O", 0.1995, 0.1286, 0.9052], ["O", 0.8119, 0.3856, 0.8452], ["O", 0.8534, 0.6756, 0.6527], ["O", 0.3604, 0.3189, 0.7067], ["Sm", 0.1713, 0.6922, 0.8048], ["O", 0.5283, 0.6338, 0.7166], ["O", 0.171, 0.8055, 0.6551], ["O", 0.7171, 0.0426, 0.8378], ["O", 0.6788, 0.5592, 0.8392], ["O", 0.7305, 0.3701, 0.9604], ["Y", 0.7463, 0.8895, 0.8641], ["O", 0.8398, 0.8404, 0.7859], ["O", 0.1707, 0.334, 0.6541], ["O", 0.9908, 0.4833, 0.652], ["Sm", 0.8536, 0.5031, 0.7405], ["Y", 0.2118, 0.5841, 0.9332], ["Sm", 0.1944, 0.8737, 0.8712], ["O", 0.2128, 0.5654, 0.8367], ["Sm", 0.2879, 0.3485, 0.9196], ["O", 0.5612, 0.4274, 0.899], ["Y", 0.0485, 0.342, 0.7429], ["Sm", 0.5617, 0.0715, 0.8675], ["O", 0.3781, 0.2976, 0.7993], ["Y", 0.0632, 0.1744, 0.8725], ["Sm", 0.3444, 0.4934, 0.6801]]}, "definitions": "The barrier for holes is the channel's valence edge less the insulator's, and that for electrons is the insulator's conduction edge less the channel's. By our own rule, the glass's valence edge passes over one filled level for every 20 anions, which in oxides usually puts it 0.2 to 0.7 eV under the highest, and with nitrogen can put it further. Its conduction edge passes over up to as many empty levels that are spread over fewer than ten atoms.", "run_times": ["r²SCAN and HSE06 on the channel's crystal in our DFT code (4 atoms): 11 s on 16 vCPUs (Intel Xeon).", "melt, quench and vibrations of the glass with PET-MAD, 6 runs (95 atoms): 977 to 1,296 s each on 4 vCPUs (AMD EPYC, Intel Xeon).", "r²SCAN relaxation of the glass in our DFT code, 6 runs (95 atoms): 99 to 874 s each on 16 vCPUs (AMD EPYC, Intel Xeon).", "levels of the glass in our DFT code, once with HSE06 and twice with dielectric-dependent PBE0, 6 runs (95 atoms): 330 to 660 s each on 16 vCPUs (Intel Xeon).", "melt and quench of the insulator on the channel with PET-MAD, 10 runs (277 atoms): 821 to 1,346 s each on 16 vCPUs (AMD EPYC).", "r²SCAN relaxation of the stack in our DFT code, 10 runs (367 atoms): 501 to 1,569 s each on 16 vCPUs (AMD EPYC, Intel Xeon)."]}